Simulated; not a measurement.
{"formula": "CsCdVBr6", "space_group": "C2", "property": "magnetic ground state among collinear orders", "method": {"name": "r²SCAN+U+rVV10 (U = 1 eV on V)", "program": "dft", "known_error": "On oxides and halides with a U in our tests, it told rightly whether a magnet has a net moment or is an antiferromagnet in 158 of 184, missed measured ordered moments by 0.3 μB on average, and gave an order to 10 of 11 that really have none. Its competing phases and elements may have used any of our builds. Put on one zero, their energies agreed within 0.13 meV per atom in nine of ten, but about one magnetic run in fifty ended in another state."}, "notes": ["The moments are spins alone, and a site's is that within a sphere whose radius is about 0.4 of its atom's shortest bond.", "The crystal's structure is within 0.1 Å of space group P312.", "In our tests on five chlorides and bromides, the gap in r²SCAN with a U was up to 1.5 eV too narrow.", "With a U, an order of the d orbitals can distort a crystal far more than it really does."], "caution": "Some of these results are doubtful; see the notes after them.", "structure": {"cell": {"a": 6.863, "b": 11.933, "c": 8.038, "beta": 90.23}, "sites": [["Cs", "2a", 0, 0, 0], ["Cd", "2b", 0, 0.3331, 0.5], ["V", "2b", 0, 0.6671, 0.5], ["Br", "4c", 0.1272, 0.5105, 0.6907], ["Br", "4c", 0.1647, 0.81, 0.6884], ["Br", "4c", 0.197, 0.1757, 0.6859]], "relaxed_in": "r²SCAN+U+rVV10 (U = 1 eV on V)", "starting_structure": "a calculated one from the Alexandria database"}, "values": {"magnetic_order": "antiferromagnetic", "kind_of_order_is_decided_in_this_method": true, "net_moment_μB_per_formula_unit": 0.0, "site_moments_μB": {"V": [1.85, -1.85]}, "list_of_orders": [{"order": "the ground state's order (spins opposed in all of the V–V pairs at 6.86 Å, half at 6.88 Å and all at 8.04 Å)", "energy_meV_per_magnetic_atom": -0.6}, {"order": "spins opposed in all of the V–V pairs at 6.86 Å, half at 6.88 Å and none at 8.04 Å", "energy_meV_per_magnetic_atom": -0.6}, {"order": "spins opposed in none of the V–V pairs at 6.86 Å, all at 6.88 Å and all at 8.04 Å", "energy_meV_per_magnetic_atom": -0.5}, {"order": "spins opposed in none of the V–V pairs at 6.86 Å, all at 6.88 Å and none at 8.04 Å", "energy_meV_per_magnetic_atom": -0.5}, {"order": "parallel spins", "energy_meV_per_magnetic_atom": 0}]}, "ground_state": {"method": "r²SCAN+U+rVV10", "program": "dft", "energy_above_hull_meV_per_atom": 63}, "notes_on_the_results": {"notes": ["By their coarse meshes of k-points, the list's energies can be several meV off.", "The lowest orders that were compared lie within 1 meV per magnetic atom of each other, so in this method the crystal would order only below about 10 K, if at all, unless other pairs of spins couple more strongly.", "The crystal's relaxation began in space group P312 with 9 atoms in the primitive cell, and didn't keep that symmetry.", "Spins are opposed in all of the V–V pairs at 6.86 Å and in half at 6.88 Å. The spins form alternating (−1 1 1) layers, 4.8 Å apart. With its spins parallel, the net moment is 2.00 μB per formula unit, which counts the spin outside the spheres too.", "This is the lowest state found from seven collinear starts. The list's distances and energies, per V, are from rougher runs with fewer k-points, on the structure relaxed from parallel spins. With the full k-points, and relaxed only where that promised a gain, this state lies 0.6 meV per V below parallel spins. Relaxing this order promised next to no gain, so its structure is the one to which the parallel start relaxed. The list leaves out further states, from 0.0 up.", "The electrons with a U may settle in several states, and this is the lowest that a search found in this cell. The orbitals with a U have less symmetry than the starting structure, and the atoms were free to follow. A run that starts from free atoms' orbitals, with high parallel spins, ends instead in a metal. That lies 41 meV per atom above the lowest state that a search of the orbitals finds, with both on a starting guess that a learned potential had relaxed and DFT hadn't."]}}